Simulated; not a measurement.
{"formula": "Sb2S3", "space_group": "Pnma", "property": "sound speeds, the Debye temperature, and rough estimates of the thermal conductivity", "method": {"name": "Christoffel's equation for sound, starting from the crystal as relaxed in AM05", "program": "VASP 6.6.1", "run_in": "AM05", "by_quantity": ["Debye temperature, longitudinal speed of sound, transverse speed of sound: AM05, from the elastic constants"], "in_general": "The elastic constants, from strained cells in the ground state's own method, give the speeds and the Debye temperature. Cahill's model gives the conductivity of a glass, and Slack's formula a rough one for the crystal, with no scattering calculated and the anharmonicity guessed from Poisson's ratio. In our test on 51 measured crystals, with r²SCAN's elastic constants, Slack's was typically off by a factor of 2.6, either way. The ground state's own program gives the stresses. Our own scripts fit the elastic constants to them, and apply the published formulas."}, "caution": "Some of these results are doubtful; see the notes after them.", "structure": {"cell": {"a": 11.716, "b": 3.826, "c": 11.028}, "sites": [["Sb", "4c", 0.0312, 0.25, 0.1731], ["Sb", "4c", 0.3542, 0.25, 0.968], ["S", "4c", 0.0457, 0.25, 0.6257], ["S", "4c", 0.2036, 0.25, 0.3115], ["S", "4c", 0.3746, 0.25, 0.5573]], "relaxed_in": "AM05", "starting_structure": "a measured one from the Crystallography Open Database"}, "values": {"longitudinal_sound_speed_of_a_polycrystal_in_km/s": 2.87, "shear_sound_speed_of_a_polycrystal_in_km/s": 1.69, "Debye_mean_of_the_sound_speeds_in_km/s": 1.73, "highest_sound_speed_in_any_direction_in_km/s": 4.4, "lowest_sound_speed_in_any_direction_in_km/s": 1.01, "acoustic_impedance_of_a_polycrystal_in_MRayl": 13.1, "Debye_temperature_from_the_elastic_constants_in_K": 177, "least_lattice_thermal_conductivity_at_300_K_by_Cahill's_model_in_W/(m_K)": 0.4, "lattice_thermal_conductivity_at_300_K_by_Slack's_formula_in_W/(m_K)": 0.8}, "notes_on_the_results": {"notes": ["Sound, from the elastic constants by VASP's AM05: in a polycrystal 2.87 km/s lengthwise and 1.69 in shear, from a bulk modulus of 20.0 GPa, a shear modulus of 13.1 GPa and a density of 4.56 g/cm³. Its acoustic impedance is 13.1 MRayl.", "The three waves' speeds in km/s are 1.91, 1.68 and 1.01 along a; 4.40, 2.44 and 1.01 along b; 3.09, 2.44 and 1.68 along c. Over all directions they range from 1.01 to 4.40.", "Debye temperature: 177 K, from a mean speed of 1.73 km/s, which is over the single crystal's directions and weights the slowest waves most.", "Cahill's model gives 0.40 W/(m K) at 300 K for the conductivity that its lattice would have as a glass, which is roughly the least that it could have.", "Slack's formula gives 0.8 W/(m K) at 300 K, for 20 atoms in the primitive cell and a Grüneisen parameter of 1.42, which is only guessed from Poisson's ratio, 0.23. No scattering of phonons was calculated.", "Its strongest bonds join up in one direction at most, so the forces between its chains, molecules, ions or lone atoms set most of its speeds. Vibrations, which are left out, would soften those forces. AM05 has no long-range dispersion forces, so any speed that rests on contacts between neutral layers, chains or molecules is unsure."], "on_the_method": {"caveats": ["Its strongest bonds join up in one direction at most, so the forces between its chains, molecules, ions or lone atoms set most of its speeds. Vibrations, which are left out, would soften those forces. AM05 has no long-range dispersion forces, so any speed that rests on contacts between neutral layers, chains or molecules is unsure."]}}, "run_times": {"this_calculation": ["The learned potential PET-OMat, finite-difference Hessian to precondition DFT's relaxation, 7 runs (20 atoms): 9 to 13 s each on 4 vCPUs (Intel Xeon), summing to 78 s.", "VASP, AM05 relaxation in a fixed cell for the elastic constants, 7 runs (20 atoms, 40 k-points): from 4.7 min (3 steps) to 11 min (5 steps) on 32 vCPUs (AMD EPYC), summing to 54 min.", "Together these used 29 vCPU-hours."]}}